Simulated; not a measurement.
{"formula": "KNa2PuCl6", "space_group": "R3", "property": "orbital make-up of the electronic states", "method": {"name": "r²SCAN+U (U = 1 eV on Pu), with Löwdin's projections of the states", "program": "dft", "known_error": "We haven't tested it with a U on an f shell, and without a U another choice of orbitals often changes a share by 10 to 60% of itself, and typically moves a centre by 0.1 eV, or by 0.3 for an early metal's d and 0.7 for a metal's p."}, "notes": ["The DFT code projects the states on free atoms' orbitals, made orthogonal by Löwdin's method, and our own script averages over energy, so counts and shares are approximate.", "A shell's centre is the mean energy of the middle 80% of its filled states, over all its element's atoms, and its marks are the means around their 10% and 90% points. Its count includes its share of the bonds, so a formally empty shell has one too.", "Energies are from the valence-band top, and states are counted down to −12 eV, or −17 for K 3p, Pu 6d and Cl 3p. A shell may have gaps between its marks, so its centre is a mean and needn't be a level. Weight in a distant band can pull a mark far out, and the centre too.", "The U lowers the filled states of the shell that it acts on and raises the empty ones, so these figures depend on its size.", "In reality the 5f states of Pu are much changed by spin–orbit coupling and by correlation, which are left out, so their figures are only a rough guide.", "The shares of the highest filled and the lowest empty state are means over any states that are degenerate with them. Those within 0.3 eV can differ, since a flatter band nearby can outweigh that state.", "The rest of the states lies in shells that aren't named, such as most elements' outer s, or in no orbital, as between the atoms. Most metals' empty p shells aren't projected on, so their neighbours' counts and shares take in part of that weight.", "The d shell of Pu is wide enough to take in part of the neighbours' states, so its weight in the filled states can be too high.", "The remaining notes are on the crystal's structure and ground state.", "With spin–orbit coupling a gap in r²SCAN+U is usually too narrow, so it needn't be nearer the real one than the gap without.", "r²SCAN+U can choose the wrong magnetic order, or give one to a crystal that really has none."], "caution": "The crystal's structure or ground state is in some doubt; see the notes after the results.", "values": {"filled_shells": {"K 3p": {"electrons_per_atom": 6.0, "centre_eV": -12.62, "lower_mark_eV": -12.6, "upper_mark_eV": -12.6}, "Pu 6d": {"electrons_per_atom": 1.8, "centre_eV": null, "lower_mark_eV": null, "upper_mark_eV": -2.6}, "Pu 5f": {"electrons_per_atom": 5.2, "centre_eV": -0.54, "lower_mark_eV": -2.3, "upper_mark_eV": 0.0}, "Cl 3p": {"electrons_per_atom": 5.6, "centre_eV": -2.59, "lower_mark_eV": -3.5, "upper_mark_eV": -1.9}}, "shares_within_0.3_eV_of_the_valence_band_top_percent": {"Pu 5f": 93, "Cl 3p": 6, "the rest": 1}, "shares_within_0.3_eV_of_the_conduction_band_bottom_percent": {"Pu 5f": 93, "Cl 3p": 6, "the rest": 2}, "shares_of_the_highest_filled_state_percent": {"Pu 5f": 99, "Cl 3p": 1}, "shares_of_the_lowest_empty_state_percent": {"Pu 5f": 93, "Cl 3p": 5, "the rest": 2}, "other_spins_edge_below_the_valence_band_top_eV": 1.82, "other_spins_edge_above_the_conduction_band_bottom_eV": 1.69, "top_and_bottom_have_opposite_spins": false}, "structure": {"cell": {"a": 7.187, "c": 19.423}, "sites": [["K", "3a", 0, 0, 0], ["Na", "3a", 0, 0, 0.2019], ["Na", "3a", 0, 0, 0.7127], ["Pu", "3a", 0, 0, 0.5154], ["Cl", "9b", 0.0087, 0.3477, 0.7806], ["Cl", "9b", 0.0718, 0.7142, 0.2747]], "relaxed_in": "r²SCAN+U (U = 1 eV on Pu)", "starting_structure": "a calculated one from the Alexandria database"}, "ground_state": {"method": "r²SCAN+U", "program": "dft", "energy_above_hull_meV_per_atom": 31, "magnetic_order": "ferromagnetic", "kind_of_order_is_decided_in_this_method": false}, "notes_on_the_results": {"notes": ["Part of Pu 6d lies far down, among the s bands, which pull its lower mark down to −14.8 eV, and can pull its centre too, which comes out at −5.71 eV, so neither is given as a value.", "The highest energy at which K 3p holds most of the states is −12.55 eV, and the next band begins 8.70 eV above that.", "The remaining notes are on the crystal's structure and ground state.", "The ground state's moments on plutonium are the spins alone, without the orbital moments that spin–orbit coupling brings. The real moments on plutonium, and their order, may be quite different, or they may vanish.", "The magnetic order is undecided, since the lowest states are too close to rank with confidence. The spins lie 7.2 Å or more apart and hardly couple, so they would be paramagnetic at all but the lowest temperatures.", "An order of the f orbitals strains the crystal by up to 0.2% and shifts atoms by up to 0.04 Å, which is averaged out in the structure that is given.", "The electrons with a U may settle in several states, and this is the lowest that a search found in this cell."]}, "run_times": {"this_property": ["r²SCAN+U single point with density of states (10 atoms, 100 k-points, 990-point k-mesh for the density of states, spin-polarised): 4.0 min on 16 vCPUs (Intel Xeon)."]}}